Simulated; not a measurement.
{"formula": "K2HoBiS4", "space_group": "P2/m", "property": "refractive index and optical absorption", "method": {"name": "r²SCAN+rVV10 by independent particles, moved to HSE06's gap, without excitons, local fields, phonons or spin–orbit coupling", "program": "Our DFT code (and our DFT code for the ground state's spin–orbit coupling)", "known_error": "We have no test with 4f electrons held in the core, and in our tests on 54 other crystals with direct gaps over 1.2 eV, it missed the refractive index measured below the gap by 3% on average."}, "notes": ["If p, d or f levels of Bi form a band edge, spin–orbit coupling mixes them, which can shrink the spread between polarisations. The 4f electrons of Ho are held in the core, so every transition from or to them is missing, and the real crystal can absorb light below these onsets.", "The onsets share the error of HSE06's gap. In our tests on 56 compounds of Tl, Pb or Bi, HSE06 without spin–orbit coupling missed the measured gap by 0.5 eV on average, and was usually too wide.", "Coordinates of k are in the reciprocal axes of the conventional cell.", "The remaining notes are on the crystal's structure and ground state.", "Ho is calculated as trivalent, with its 4f electrons held in the core, so their moment and levels are left out. Its PAW file is pslibrary's, regenerated with an added f projector that was set by agreement with VASP.", "Without spin–orbit coupling, the gap in r²SCAN+rVV10 of a compound of Pb, Bi or Po can be far wider than the real one, as it is in PbTe and Bi₂Te₃.", "With spin–orbit coupling a gap in r²SCAN+rVV10 is usually too narrow, so it needn't be nearer the real one than the gap without."], "structure": {"cell": {"a": 7.059, "b": 4.045, "c": 7.634, "beta": 107.66}, "sites": [["K", "1a", 0, 0, 0], ["K", "1e", 0.5, 0.5, 0], ["Ho", "1f", 0, 0.5, 0.5], ["Bi", "1g", 0.5, 0, 0.5], ["S", "2m", 0.2271, 0, 0.7051], ["S", "2n", 0.2543, 0.5, 0.2897]], "relaxed_in": "r²SCAN+rVV10", "starting_structure": "a calculated one from the Alexandria database"}, "values": {"refractive_index_at_long_wavelengths": 2.44, "electronic_permittivity": 5.95, "refractive_index_at_589_nm": 2.61, "refractive_index_at_589_nm_by_polarisation": {"nearly perpendicular to the ab plane": 2.44, "along b": 2.69, "at 4° from a": 2.7}, "birefringence_at_long_wavelengths": 0.196, "birefringence_at_589_nm": 0.258, "abbe_number": 11, "onset_of_direct_absorption_at_1_per_μm_eV": 3.15, "onset_above_band_gap_eV": 0.31, "onset_of_direct_absorption_at_10_per_μm_eV": 3.72, "direct_absorption_at_589_nm_per_μm": 0, "efficiency_of_an_ideal_solar_cell_0.5_μm_thick_by_direct_absorption_percent": 3.1}, "ground_state": {"method": "r²SCAN+rVV10", "program": "Our DFT code, and our DFT code for spin–orbit coupling", "energy_above_hull_meV_per_atom": 0, "magnetic_order_without_4f_moments": "none"}, "notes_on_the_results": {"notes": ["Every transition is moved up by 0.38 eV, which makes the least direct gap 3.00 eV, as in HSE06. The band gap in HSE06 is 2.84 eV, and without phonons nothing is absorbed between the two.", "The transition across r²SCAN+rVV10's least direct gap, at the zone-boundary point k = (0.5, 0, 0), is allowed: its Kane energy 2|p|²/m is 1.41 eV, as a mean over polarisations.", "Some polarisation reaches 1 per μm at 3.02 eV, and at 3.52 eV all of them do, a spread of 0.51 eV. The first polarisation lies perpendicular to the bc plane and the last at 30° from c, 63° apart.", "Up to 10 eV, the mean ε₂, smoothed by 0.1 eV, has peaks of 12 at 4.6 eV and 11 at 5.3 eV.", "The mean indices, the absorption, its onsets and the efficiency are from n and k averaged over the three principal polarisations, whose permittivities are the eigenvalues of the complex tensor. The electronic permittivity is the mean of those eigenvalues in the static limit, and so needn't be the mean index squared.", "Sunlight (AM1.5G) offers 2.8 mA/cm² above the band gap of 2.84 eV, of which a film 500 nm thick on a mirror, with no reflection at its front, absorbs 1.3 by direct transitions. With only the radiative loss of a perfect absorber with that gap, a film's efficiency would be 3.1%.", "Spin–orbit coupling, which is left out, narrows the least direct gap by an estimated 0.59 eV, and may move the onsets by as much. The Abbe number would be lower, with the edge so near to blue light. A solar cell's efficiency could be far from this one. That estimate is from r²SCAN's gaps with and without the coupling, in our DFT code.", "The remaining notes are on the crystal's structure and ground state.", "The earlier builds can't add it with PAW files that hold 4f electrons in the core. The two runs' gaps are 1.94 eV with the coupling and 2.48 eV without it, and the gap that is given adds that change to the ground state's own."]}, "run_times": {"this_property": ["Our DFT code, HSE06 single point with band energies (8 atoms, 50 k-points, bands at 7 k-points): 59 s on 16 vCPUs (Intel Xeon).", "Our DFT code, r²SCAN+rVV10 single point with independent-particle optics (8 atoms, 80 k-points, 78 bands, k·p interpolation between the k-points): 47 s on 4 vCPUs (Intel Xeon).", "Our DFT code, r²SCAN+rVV10 single point with independent-particle optics (8 atoms, 80 k-points, 1 k-point for the optics, 22 empty bands): 26 s on 4 vCPUs (Intel Xeon).", "Together these used 21 vCPU-minutes."]}}